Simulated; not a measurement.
{"formula": "MoFePt4", "space_group": "C2/m", "property": "relaxed structure and formation energy", "method": {"name": "r²SCAN", "program": "our DFT code", "known_error": "On magnetic metals in our tests, it missed measured formation enthalpies by 0.08 eV per atom and volumes by 2% on average. Its competing phases and elements may have used any of our builds. Put on one zero, their energies agreed within 0.13 meV per atom in nine of ten, but about one magnetic run in fifty ended in another state."}, "notes": ["A learned potential took the relaxation's first steps, and DFT finished it. No distortion of lower symmetry was looked for, except any that an order of spins or orbitals brings, so the crystal may be unstable against one.", "The values with spin–orbit coupling rest on a further run, with no atom moved and the spins started along c. All the others leave it out. In our tests on six compounds, our DFT code and VASP differed by 0.01 eV per atom on average in the coupling's effect on the formation energy.", "The hull is built from a list of measured and predicted phases of these elements, in the same method. Most of those were relaxed by a learned potential and then loosely by DFT, which in a few left the potential's cell as it was.", "In our tests the cohesive energies of 22 transition metals missed by 0.4 eV per atom on average, and a compound carries its elements' errors in proportion.", "The states at the Fermi level are averaged over about 0.1 eV.", "A label such as Pt1 counts that element's sites, in the structure's order.", "The formation energy is relative to bcc Mo, ferromagnetic bcc Fe and fcc Pt.", "Our list of phases has no other structure of this formula, so none was compared.", "r²SCAN puts the magnetic metals Cr, Fe and Co too low in energy beside many of their compounds, so one that has been made can seem unstable, most of all where that element is among its competing phases. In our tests, the formation energies of CoSb, Co₂P, Zr₂Co, HfCo₂, FeGe, FeSi and Cr₃Si lay about 0.1 to 0.2 eV per atom above measured ones, but those of Pt's alloys with Cr or Fe (CrPt₃, FePt, FePt₃ and Fe₃Pt) lay about as far below.", "r²SCAN can give a metal moments that are too large, or that the real one lacks, and can choose the wrong order."], "values": {"formation_energy_eV_per_atom": -0.308, "energy_above_hull_meV_per_atom": 42, "cohesive_energy_eV_per_atom": 5.81, "band_gap_eV": 0.0, "states_at_fermi_level_per_eV_per_atom": 0.54, "unenhanced_sommerfeld_coefficient_mJ_per_K2_per_mol_of_atoms": 1.27, "density_g_per_cm3": 17.42, "volume_Å3_per_atom": 14.81, "magnetic_order": "antiferromagnetic", "kind_of_order_is_decided_in_this_method": true, "net_moment_μB_per_formula_unit": 0.0, "formation_energy_with_spin_orbit_eV_per_atom": -0.29, "band_gap_with_spin_orbit_eV": 0.0, "states_at_fermi_level_with_spin_orbit_per_eV_per_atom": 0.57, "dimensions_of_bonding": 3, "is_polar": false, "nearest_neighbours_Å": {"Pt–Pt": 2.69, "Fe–Pt": 2.72, "Mo–Pt": 2.73}, "neighbours": {"Mo": "10 Pt (8 at 2.73 and 2 at 2.82 Å) and 2 Fe at 2.75 Å [cuboctahedron]", "Fe": "10 Pt (4 at 2.72, 4 at 2.74 and 2 at 2.84 Å) and 2 Mo at 2.75 Å [cuboctahedron]", "Pt1": "7 Pt at 2.73 to 2.79 Å, 3 Mo (2 at 2.73 and 1 at 2.82 Å) and 2 Fe at 2.74 Å [cuboctahedron]", "Pt2": "7 Pt at 2.69 to 2.80 Å, 3 Fe (2 at 2.72 and 1 at 2.84 Å) and 2 Mo at 2.73 Å [cuboctahedron]"}, "lowest_mixture_of_other_formulas": [{"formula": "MoPt2", "space_group": "Immm", "share_of_atoms": 0.5, "formation_energy_eV_per_atom": -0.387, "structure_is_from": "the Materials Project"}, {"formula": "FePt3", "space_group": "Pm-3m", "share_of_atoms": 0.333, "formation_energy_eV_per_atom": -0.297, "structure_is_from": "the Materials Project"}, {"formula": "FePt", "space_group": "P4/mmm", "share_of_atoms": 0.167, "formation_energy_eV_per_atom": -0.341, "structure_is_from": "the Materials Project"}], "energy_above_that_mixture_meV_per_atom": 42}, "structure": {"cell": {"a": 4.739, "b": 8.366, "c": 4.748, "beta": 109.26}, "sites": [["Mo", "2a", 0, 0, 0], ["Fe", "2d", 0, 0.5, 0.5], ["Pt", "4g", 0, 0.337, 0], ["Pt", "4h", 0, 0.1609, 0.5]], "relaxed_in": "r²SCAN", "before_relaxation": {"source": "a calculated one from the Alexandria database", "space_group": "C2/m", "cell": {"a": 4.775, "b": 8.395, "c": 4.788, "beta": 109.52}, "sites": [["Mo", "2a", 0, 0, 0], ["Fe", "2d", 0, 0.5, 0.5], ["Pt", "4g", 0, 0.3372, 0], ["Pt", "4h", 0, 0.1614, 0.5]]}}, "repeats": [{"of": "relaxation and ground state", "report": ["VASP relaxed MoFePt₄ again in r²SCAN, from our DFT code's structure but with its own starting spins, with VASP's own PAW files and energies of the elements. Our DFT code's values are in brackets.", "It has space group C2/m, with a = 4.738 Å (4.739 Å), b = 8.365 Å (8.366 Å), c = 4.749 Å (4.748 Å), β = 109.32° (109.26°), and no atom shifted by more than 0.001 Å within the cell.", "Formation energy: −0.309 eV per atom (−0.308).", "Volume: 14.80 Å³ per atom (14.81).", "Gap: 0.00 eV (0.00).", "Net moment: 0.00 μB per formula unit (0.00).", "Largest site moment: 3.35 μB (3.34).", "Magnetism: undecided, since the lowest states are too close to rank with confidence. One has a net moment of 3.3 μB per formula unit, and the results here are for another, which is antiferromagnetic, with no net moment. Spins are parallel out to 4.74 Å, and opposed in half of the Fe–Fe pairs at 4.81 Å and in none at 5.49 Å. The spins form (010) layers 4.2 Å apart, two up and two down. The moments within atomic spheres, whose radii are about 0.4 of each atom's shortest bond and so grow with it, are Mo ±0.27; Fe ±3.35; Pt1 ±0.11 and ±0.07; Pt2 ±0.11 and ±0.07 μB.", "This is the lowest state found from nine collinear starts. On the structure relaxed from parallel spins, rougher runs with fewer k-points give the states these energies in meV per Fe, by the share of Fe–Fe pairs that are opposed: this order (none at 4.74 Å and half at 4.81 Å), −3.8; parallel, 0; none at 4.74 Å and all at 4.81 Å, +23; half at 4.74 Å and half at 4.81 Å, +42; all at 4.74 Å and half at 4.81 Å, +52. With each relaxed and with the full k-points, this state lies 5.8 meV per Fe below parallel spins. The list leaves out further states, from +47 up."], "run_times": {"this_calculation": ["The learned potential PET-OMat, finite-difference Hessian to precondition DFT's relaxation, 5 runs: from 8 s (12 atoms) to 14 s (24 atoms) on 4 vCPUs, summing to 58 s."]}}], "run_times": {"relaxation_and_ground_state": ["The learned potential PET-OMat, first guess at the structure, which DFT may not use (6 atoms): 8 s on 4 vCPUs (AMD EPYC).", "Our DFT code, r²SCAN single point, 5 runs (6 atoms): from 11 s (5×5×5 k-mesh, spin-polarised) to 20 s (576 k-points, spin-polarised, light settings) on 4 vCPUs (AMD EPYC), summing to 86 s.", "Our DFT code, r²SCAN single point, 16 runs (spin-polarised): from 9 s (6 atoms, 648 k-points, light settings) to 81 s (24 atoms, 324 k-points) on 16 vCPUs (AMD EPYC), summing to 6.2 min.", "Our DFT code, r²SCAN relaxation, 5 runs (spin-polarised): from 15 s (6 atoms, 8×8×8 k-mesh, 5 steps) to 1.8 min (24 atoms, 324 k-points, 4 steps) on 16 vCPUs (AMD EPYC), summing to 3.3 min.", "Our DFT code, r²SCAN single point with band energies (24 atoms, 324 k-points, bands at 248 k-points, spin-polarised): 2.6 min on 16 vCPUs (AMD EPYC).", "Our DFT code, r²SCAN single point with density of states (24 atoms, 72 k-points, 576-point k-mesh for the density of states, spin-polarised): 1.7 min on 16 vCPUs (AMD EPYC).", "Our DFT code, r²SCAN+SOC single point with density of states (24 atoms, 72 k-points, 576-point k-mesh for the density of states): 4.8 min on 16 vCPUs (AMD EPYC).", "Together these used 5.0 vCPU-hours."]}}